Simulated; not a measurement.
{"formula": "MgPt2Au", "space_group": "P4/mmm", "property": "optical response and colour of a metal", "method": {"name": "r²SCAN", "program": "dft", "known_error": "In our tests on 21 metals, its reflectance near 633 nm missed the measured one by 4 percentage points in the median, but by 19 to 28 in copper, TiN and AuAl₂, and in an earlier test by 38 in VN."}, "notes": ["The spectrum is that of independent particles, without local fields or spin–orbit coupling. The free electrons' damping isn't calculated, but taken as 0.1 eV. The transitions between bands are smeared by 0.1 eV, and their lifetimes, which would smooth peaks and dips, are left out.", "A reflectance is a flat surface's at normal incidence, and the colour is that of its mirror reflection in daylight. They and ε are means over polarisations. The film is free-standing and has that mean ε, and the sunlight is AM1.5G. The sphere is far smaller than the wavelength, and a value for a range is a mean over photon energy. The dip is the lowest clear local minimum from 390 to 750 nm, and its place is only rough.", "r²SCAN puts the filled d bands of Au too high, so any transitions from them begin too low, in a true metal by some tenths of an eV.", "The lowest plasmon is taken as the first energy at which ε₁ rises through zero with an ε₂ under 2, or under 5 if that zero is sharp."], "structure": {"cell": {"a": 3.985, "c": 3.979}, "sites": [["Mg", "1a", 0, 0, 0], ["Pt", "2e", 0, 0.5, 0.5], ["Au", "1c", 0.5, 0.5, 0]], "relaxed_in": "r²SCAN", "starting_structure": "a calculated one from the Alexandria database"}, "values": {"unscreened_plasma_energy_of_free_electrons_eV": 5.73, "least_unscreened_plasma_energy_over_polarisations_eV": 5.51, "polarisation_of_plasmon_and_onset": "none, as they are those of the mean ε", "lowest_plasmon_eV": null, "interband_onset_eV": null, "reflectance_percent": {"450 nm": 62, "550 nm": 57, "633 nm": 61, "650 nm": 61}, "permittivity_at_633_nm": {"ε1": -6.6, "ε2": 22}, "dip_in_reflectance": {"wavelength_nm": 520, "reflectance_percent": 56}, "interband_ε2": {"0.5 eV": 56, "0.75 eV": 36, "1 eV": 24, "1.25 eV": 25, "1.5 eV": 30, "2 eV": 21, "3 eV": 12, "5 eV": 6.6}, "plasmonic_quality_−ε1/ε2_at_633_nm": 0.3, "colour_CIELAB": {"L*": 81, "a*": 4, "b*": -2, "C*": 4}, "sunlight_absorbed_by_an_opaque_piece_percent": 35, "daylight_through_a_10_nm_film_percent": 23, "width_of_hyperbolic_range_eV": 0.0, "absorption_of_a_small_sphere_in_water_um2_per_um3": {"400 to 700 nm": 15, "700 to 1350 nm": 4.9}, "mean_interband_ε2_from_800_to_2500_nm": 31}, "ground_state": {"method": "r²SCAN", "program": "dft", "energy_above_hull_meV_per_atom": 24, "magnetic_order": "none"}, "notes_on_the_results": {"notes": ["The free electrons' plasma energy is 5.73 eV (5.8 across c and 5.5 along c). The mean ε₁ first rises through zero at 7.09 eV, but with an ε₂ of 3.9 that is too damped to count as a plasmon. With such a loss a zero counts only if its width is under a fifth of its energy, and this one's width is 6.88 eV. The mean ε has no plasmon up to 24 eV.", "The mean ε₂ of the transitions between bands is already over 1 at 0.3 eV, the lowest energy that is looked at, so no onset is given.", "The absorption of a small sphere of it in water has no strong, clear peak between 0.5 and 5 eV, but rises to 70 μm² per μm³ by 5 eV. The sphere's plasmon needs ε₁ near −3.5 and a small ε₂.", "From 7.30 eV to 7.62 eV, ε₁ is negative for one polarisation and positive for another, and that is the widest of several such stretches. But to count as hyperbolic it has to be larger in size than ε₂ in both, and no such range is 0.05 eV wide. Within that stretch it comes nearest at 7.44 eV, where ε is −0.09 + 4.1i across c and 0.10 + 3.5i along c."]}, "run_times": {"this_property": ["r²SCAN single point with independent-particle optics (4 atoms, 896 k-points, 448-point k-mesh for the optics, 63 bands, k·p interpolation between the k-points): 34 s on 4 vCPUs (AMD EPYC)."]}}